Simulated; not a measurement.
{"formula": "KFe3(SO4)2(OH)6", "space_group": "R-3m", "property": "a calculation that gave no result", "of": {"calculation": "magnetocrystalline anisotropy", "settings": {"functional": "r2SCAN", "self-consistent": false}}, "method": {"name": "magnetocrystalline anisotropy, for the crystal as relaxed in r²SCAN+U (U = 2.5 eV on Fe)", "program": "dft"}, "notes": ["The remaining notes are on the crystal's structure and ground state.", "In our tests on oxides, the gap in r²SCAN with a U missed measured ones by 0.5 eV on average, and was about as often too wide as too narrow.", "r²SCAN+U can choose the wrong magnetic order, or give one to a crystal that really has none."], "caution": "The crystal's structure or ground state is in some doubt; see the notes after the results.", "structure": {"cell": {"a": 7.335, "c": 17.155}, "sites": [["K", "3a", 0, 0, 0], ["Fe", "9d", 0.5, 0, 0.5], ["H", "18h", 0.1366, 0.8634, 0.5552], ["S", "6c", 0, 0, 0.3092], ["O", "6c", 0, 0, 0.3947], ["O", "18h", 0.1103, 0.8897, 0.7199], ["O", "18h", 0.1273, 0.8727, 0.1356]], "relaxed_in": "r²SCAN+U (U = 2.5 eV on Fe)", "starting_structure": "a calculated one from the Materials Project"}, "ground_state": {"method": "r²SCAN+U", "program": "dft", "energy_above_hull_meV_per_atom": 0, "magnetic_order": "ferrimagnetic", "kind_of_order_is_decided_in_this_method": false}, "notes_on_the_results": {"notes": ["The anisotropy is not settled, since the spins' response to spin–orbit coupling comes out unstable. An unstable response may be the method's fault, or the calculated collinear order may be no minimum.", "The remaining notes are on the crystal's structure and ground state.", "Learned potentials relaxed some other structures of this formula and put them higher, and DFT didn't calculate them, so one may still be lower.", "The magnetic order is undecided, since the lowest states are too close to rank with confidence.", "The gap depends on the order: in r²SCAN+U and on the same k-points, another state, with opposed spins and no net moment, has a gap that is 0.34 eV wider.", "A non-collinear magnetic order, of which none was calculated, is likely to be lower.", "In its magnetic order, a distortion shifts atoms by up to 0.01 Å, which is averaged out in the structure that is given."]}, "run_times": {"this_calculation": ["r²SCAN single point with force-theorem magnetic anisotropy, stopped by an error, 3 runs (26 atoms, 48 k-points, spin-polarised): 39 to 49 s each on 16 vCPUs (AMD EPYC), summing to 2.3 min."]}}